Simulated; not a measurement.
{"series": "Knocking atoms off bare Al(100), then modified (added Cl: 24 in the cell, or 18.9 per nm²), along the normal", "what_changes": "the kicked atoms", "about": "These values are gathered from the members' own records, and the series may have further members that aren't given here. A pair of members is compared in the methods that have both. The methods disagree on it if two put it in opposite orders, each by more than any stated margin, and it's otherwise too close to tell if one is within that margin. Signs are counted likewise. A percentage is null where the mean size is within the margin. Agreement between methods doesn't show that they're right.", "quantities": [{"quantity": "the least kick that takes it off, in eV", "methods_and_checks": ["Molecular dynamics in r²SCAN in VASP, on few k-points, with each threshold found to within 3%. Where surfaces are compared, each has one site, chosen for its few bonds to the host, and beside a foreign atom if any is. It needn't be the easiest site. A group's atoms all get the same velocity, and the threshold for a recoil of just one of them could be quite different. A sample was searched again in other functionals. Three thresholds in r²SCAN were checked against electron-beam damage. A threshold's largest part is the energy to free an atom, which was checked by 24 elements' cohesive energies, without zero-point or spin–orbit terms. In r²SCAN those are a mean of 0.36 eV (6%) off, and the differences between elements 0.51 eV (25%), of which 94% have the right sign. The three thresholds meet the marks that were set beforehand, but those differences miss theirs, of 20%, so a comparison between elemental solids is rough."], "members": [{"member": "AlCl₂ from atom 61, with 2 bonds to Cl", "note": "AlCl₃ leaves. Its own record lists doubts.", "r²SCAN": 2.29}, {"member": "Cl from atom 66, with 1 bond to Al", "note": "Cl₃Al leaves.", "r²SCAN": 3.26}]}, {"quantity": "the frozen removal energy, in eV", "methods_and_checks": ["In VASP, on few k-points. The energy to take the kicked atoms far away with every atom frozen, theirs and the slab's, as single points on the r²SCAN structure. The slab and the free atoms are each neutral, and each the lowest that a few starting spins led to. The other methods start from r²SCAN's electronic states, and only rVV10 has long-range dispersion. Nothing relaxes, so it's more than a desorption energy. It can't be measured."], "members": [{"member": "AlCl₂ from atom 61, with 2 bonds to Cl", "note": "Its own record lists doubts.", "r²SCAN": 2.4, "r²SCAN+rVV10": 2.78, "PBEsol": 2.41, "RPBE": 1.44}, {"member": "Cl from atom 66, with 1 bond to Al", "r²SCAN": 4.89, "r²SCAN+rVV10": 5.01, "PBEsol": 5.04, "RPBE": 4.5}], "agreement": {"margin": 0.1, "all methods": {"on_each_member's_sign": {"agree": 2, "disagree": 0}, "on_each_pair's_order": {"agree": 1, "disagree": 0}}, "r²SCAN+rVV10 against r²SCAN": {"on_each_member's_sign": {"agree": 2, "disagree": 0}, "on_each_pair's_order": {"agree": 1, "disagree": 0}, "mean_difference": 0.25, "mean_absolute_difference_as_percent_of_the_mean_size": 6.9, "mean_absolute_difference_in_changes_between_members_as_percent_of_their_mean_size": 10.4}, "PBEsol against r²SCAN": {"on_each_member's_sign": {"agree": 2, "disagree": 0}, "on_each_pair's_order": {"agree": 1, "disagree": 0}, "mean_difference": 0.08, "mean_absolute_difference_as_percent_of_the_mean_size": 2.2, "mean_absolute_difference_in_changes_between_members_as_percent_of_their_mean_size": 5.6}, "RPBE against r²SCAN": {"on_each_member's_sign": {"agree": 2, "disagree": 0}, "on_each_pair's_order": {"agree": 1, "disagree": 0}, "mean_difference": -0.675, "mean_absolute_difference_as_percent_of_the_mean_size": 18.5, "mean_absolute_difference_in_changes_between_members_as_percent_of_their_mean_size": 22.9}}}]}